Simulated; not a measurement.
{"material": "GaN with Mg on 33.3% of the cation sites and Ta on 16.7% of the cation sites, stress-free", "wanted": "its permittivity, stiffness and piezoelectric constants", "series": ["GaN with 16 Mg on cation sites and 8 X on cation sites, in a cell of 48 formula units, stress-free: the element X changes", "GaN with 2n Mg on cation sites and n Ta on cation sites, in a cell of 48 formula units, stress-free: the number n changes", "GaN with 16 X on cation sites and 8 Ta on cation sites, in a cell of 48 formula units, stress-free: the element X changes"], "method": "Plane-wave PAW DFT in our DFT code, at 0 K, in a neutral periodic cell of 48 formula units, Ga24Mg16Ta8N48, with a smooth cutoff centred at 570 eV (510 in HSE06). Structures were searched with the learned potential PET-MAD, and relaxed on the forces of r²SCAN+rVV10. The cations are in one fixed quasi-random arrangement. The cell's a and c are relaxed, and it keeps its hexagonal shape. Values in r²SCAN, PBEsol, LDA and HSE06 are each relaxed again in that functional, on its own lattice. Gaps are between the last filled and the first empty level on four k-points that include Γ, after a search for lower electronic states. Optical permittivities and Born charges are by perturbation theory, on k-points that our DFT code refines. The ions' harmonic response, the stiffness and the Berry phases are by finite differences on a shifted 2×2×2 k-mesh, and in HSE06 on those four points.", "definitions": "Permittivities are relative and at fixed strain, stiffnesses are at fixed field, and piezoelectric constants are the proper ones. All are those of one domain, with no part from moving walls, hopping defects or a change of phase. Axis 3 is c, from a cation to the anion that it bonds along c, and the tensors are averaged about it. d33f = e33/C33 and e31f = e31 − e33·C13/C33 are a clamped film's, kt² = e33²/(e33² + ε₀·ε33·C33), and the sound speed is the longitudinal one at open circuit. The effective polar frequency is that at which one vibration with all the Born charges' strength would give the ions' part of the permittivity. The shifts are means along axis 3, for a field or a strain along it, and linearity is tested only there. Coordinations are Hoppe's effective ones.", "known_errors": ["Mean errors of r²SCAN+rVV10 against measurements at room temperature, with marks that were set beforehand: undoped wurtzites' stiffness, 5% on 15 values (mark 10%); undoped wurtzites' piezoelectric constants, 17% on 6 values (mark 20%); undoped wurtzites' static permittivity, 8% on 5 values (mark 15%); d33 in wurtzite alloys other than AlScN, 57% on 4 values (mark 30%), which misses; their gain in d33, 37% on 6 changes with doping (mark 50%); wurtzites' optical permittivity, 12% on 11 values (mark 10%) and 37% on 5 changes with doping (mark 50%), which misses.", "For GaN alone, the sizes were off by these amounts: static permittivity +0 to +1% (2 values); stiffness −2 to +5% (5 values); optical permittivity +1% (1 value).", "Most alloys' measured values are films' or resonators', and laboratories differ by up to about half, so that error may not all be the method's. Strained films, GaN's piezoelectric constants and hosts other than AlN, GaN and ZnO weren't checked against measurements.", "Against denser k-meshes, in three alloys, the semilocal permittivities, stiffnesses and e33 moved by 0.2% at most, and the shears' e by under 2%.", "In 8 polar cells VASP, along our DFT code's patterns of shifts, differed on average by 12.6% in the ions' part of ε33, 1.2% in e33 and 0.3% in C33.", "In 12 nitride alloys, the standard deviation between two or three quasi-random arrangements was 0 to 8% in e33, 1 to 12% in d33f and 0 to 5% in ε33."], "phases": {"wurtzite": {"static_permittivity_33": {"r²SCAN+rVV10": 12.47, "r²SCAN": 12.47, "PBEsol": 13.44, "LDA": 13.21, "HSE06": 12.28}, "static_permittivity_11": {"r²SCAN+rVV10": 10.4, "r²SCAN": 10.49, "PBEsol": 11.13, "LDA": 10.8, "HSE06": 10.2}, "optical_permittivity_33": {"r²SCAN+rVV10": 5.83, "r²SCAN": 5.78, "PBEsol": 6.44, "LDA": 6.37, "HSE06": 5.41}, "optical_permittivity_11": {"r²SCAN+rVV10": 5.53, "r²SCAN": 5.5, "PBEsol": 6.07, "LDA": 5.99, "HSE06": 5.18}, "e33_C_per_m2": {"r²SCAN+rVV10": 1.78, "r²SCAN": 1.62, "PBEsol": 1.77, "LDA": 1.99, "HSE06": 1.64}, "e31_C_per_m2": {"r²SCAN+rVV10": -0.43, "r²SCAN": -0.39, "PBEsol": -0.43, "LDA": -0.47, "HSE06": -0.39}, "e15_C_per_m2": {"r²SCAN+rVV10": -0.21, "r²SCAN": -0.18, "PBEsol": -0.21, "LDA": -0.24, "HSE06": -0.18}, "d33_pm_per_V": {"r²SCAN+rVV10": 13.7, "r²SCAN": 11.9, "PBEsol": 14.8, "LDA": 16.7, "HSE06": 12.2}, "d31_pm_per_V": {"r²SCAN+rVV10": -4.7, "r²SCAN": -4.1, "PBEsol": -5.2, "LDA": -5.8, "HSE06": -4.1}, "d15_pm_per_V": {"r²SCAN+rVV10": -2.8, "r²SCAN": -2.4, "PBEsol": -3.1, "LDA": -3.3, "HSE06": -2.4}, "d33f_pm_per_V": {"r²SCAN+rVV10": 8.93, "r²SCAN": 8.01, "PBEsol": 9.5, "LDA": 10.39, "HSE06": 8.24}, "e31f_C_per_m2": {"r²SCAN+rVV10": -1.32, "r²SCAN": -1.16, "PBEsol": -1.34, "LDA": -1.56, "HSE06": -1.18}, "thickness_coupling_kt2_percent": {"r²SCAN+rVV10": 12.6, "r²SCAN": 10.5, "PBEsol": 12.4, "LDA": 15.0, "HSE06": 11.1}, "C33_GPa": {"r²SCAN+rVV10": 200, "r²SCAN": 202, "PBEsol": 186, "LDA": 191, "HSE06": 199}, "C11_GPa": {"r²SCAN+rVV10": 261, "r²SCAN": 258, "PBEsol": 244, "LDA": 260, "HSE06": 262}, "C12_GPa": {"r²SCAN+rVV10": 120, "r²SCAN": 115, "PBEsol": 114, "LDA": 124, "HSE06": 116}, "C13_GPa": {"r²SCAN+rVV10": 100, "r²SCAN": 96, "PBEsol": 96, "LDA": 105, "HSE06": 96}, "C44_GPa": {"r²SCAN+rVV10": 75, "r²SCAN": 75, "PBEsol": 69, "LDA": 72, "HSE06": 77}, "sound_speed_along_c_km_per_s": {"r²SCAN+rVV10": 6.22, "r²SCAN": 6.21, "PBEsol": 6.01, "LDA": 6.1, "HSE06": 6.18}, "gap_eV": {"r²SCAN+rVV10": 1.86, "r²SCAN": 1.86, "PBEsol": 1.43, "LDA": 1.51, "HSE06": 2.68}, "lattice_constants_A": {"r²SCAN+rVV10": [3.3, 5.19], "r²SCAN": [3.306, 5.21], "PBEsol": [3.306, 5.2], "LDA": [3.276, 5.143], "HSE06": [3.307, 5.202]}, "what_explains_them_in_r²SCAN+rVV10": {"c_over_a": 1.573, "mean_u": 0.385, "least_and_most_buckling_of_a_column_A": [0.46, 0.74], "volume_per_cation_site_A3": 24.48, "density_g_per_cm3": 5.911, "by_element": {"Ga": {"coordination": 3.8, "bond_A": 1.951, "bader_charge_e": 1.64, "born_charge_11_33_e": [2.75, 2.82], "shift_against_N_pm_per_MV_per_cm": 0.32, "shift_against_N_pm_per_percent_of_strain": 0.93}, "Ta": {"coordination": 3.9, "bond_A": 1.948, "bader_charge_e": 2.49, "born_charge_11_33_e": [3.81, 4.21], "shift_against_N_pm_per_MV_per_cm": 0.29, "shift_against_N_pm_per_percent_of_strain": 2.01}, "Mg": {"coordination": 3.9, "bond_A": 2.054, "bader_charge_e": 1.7, "born_charge_11_33_e": [1.85, 2.09], "shift_against_N_pm_per_MV_per_cm": 0.33, "shift_against_N_pm_per_percent_of_strain": 1.3}, "N": {"coordination": 3.8, "bond_A": 1.982, "bader_charge_e": -1.8, "born_charge_11_33_e": [-2.63, -2.81]}}, "largest_shear_stress_that_the_held_shape_leaves_GPa": 0.3, "effective_polar_frequency_11_33_per_cm": [519, 471], "ions'_part_of_the_permittivity_33": {"linear": 6.64, "between fields of ±1 MV/cm": 6.64}, "with_the_ions_clamped": {"e33_C_per_m2": -0.64, "C33_GPa": 380}, "ions'_part_of_e33_C_per_m2": {"linear": 2.42, "between strains of ±0.5%": 2.42}}}}, "changes": {"from": "GaN, stress-free", "the wurtzite phase's static permittivity along c": {"r²SCAN+rVV10": 1.93, "r²SCAN": 1.84, "PBEsol": 2.25, "LDA": 2.51, "HSE06": 2.0, "methods_agree_on_the_sign": "yes"}, "the wurtzite phase's e33, in C/m²": {"r²SCAN+rVV10": 0.99, "r²SCAN": 0.89, "PBEsol": 1.02, "LDA": 1.18, "HSE06": 0.87, "methods_agree_on_the_sign": "yes"}, "the wurtzite phase's d33 with its plane clamped, in pm/V": {"r²SCAN+rVV10": 6.97, "r²SCAN": 6.19, "PBEsol": 7.54, "LDA": 8.41, "HSE06": 6.32, "methods_agree_on_the_sign": "yes"}, "the wurtzite phase's thickness coupling kt², in %": {"r²SCAN+rVV10": 11.0, "r²SCAN": 9.1, "PBEsol": 10.9, "LDA": 13.3, "HSE06": 9.5, "methods_agree_on_the_sign": "yes"}, "the wurtzite phase's C33, in GPa": {"r²SCAN+rVV10": -204, "r²SCAN": -197, "PBEsol": -196, "LDA": -218, "HSE06": -202, "methods_agree_on_the_sign": "yes"}}, "r²SCAN+rVV10_structure_of_the_wurtzite_phase": {"cell_A": [[9.9, 0.0, 0.0], [0.0, 11.432, 0.0], [0.0, 0.0, 10.381]], "fractional_positions": {"Ga": "0.9876 0.0035 0.9929; 0.1638 0.2531 0.9933; 0.9914 0.0007 0.5021; 0.1690 0.2585 0.4994; 0.9941 0.1728 0.7553; 0.1598 0.4216 0.7608; 0.9990 0.6581 0.2456; 0.9980 0.4880 0.5018; 0.9751 0.6517 0.7604; 0.3354 0.1646 0.2578; 0.5042 0.4179 0.2547; 0.5004 0.2548 0.4993; 0.4985 0.9247 0.2589; 0.5146 0.9145 0.7617; 0.8283 0.2533 0.9844; 0.6641 0.9966 0.5048; 0.8315 0.2550 0.5061; 0.6688 0.1616 0.7590; 0.8294 0.4165 0.7539; 0.6641 0.4963 0.9902; 0.8335 0.9159 0.2535; 0.6740 0.4934 0.5051; 0.8313 0.7485 0.5043; 0.6746 0.6596 0.7609", "Ta": "0.0025 0.1664 0.2470; 0.1618 0.7497 0.4898; 0.1622 0.9216 0.7488; 0.3316 0.1699 0.7447; 0.3353 0.6673 0.2470; 0.3361 0.6653 0.7546; 0.6660 0.1658 0.2465; 0.6733 0.6657 0.2425", "Mg": "0.1638 0.4191 0.2482; 0.9988 0.5007 0.0001; 0.1595 0.7513 0.9971; 0.1687 0.9209 0.2473; 0.3390 0.0032 0.0025; 0.5024 0.2551 0.9947; 0.3386 0.0028 0.4891; 0.5056 0.4187 0.7569; 0.3341 0.4954 0.9962; 0.5080 0.7529 0.9876; 0.3331 0.4908 0.4989; 0.5127 0.7519 0.5019; 0.6690 0.9979 0.9951; 0.8373 0.4219 0.2485; 0.8415 0.7504 0.9929; 0.8281 0.9142 0.7558", "N": "0.9929 0.0057 0.1934; 0.1685 0.2374 0.1870; 0.9993 0.1644 0.4374; 0.1579 0.4132 0.4450; 0.0064 0.0103 0.6890; 0.1622 0.2509 0.6906; 0.9988 0.1693 0.9433; 0.1648 0.4081 0.9417; 0.9999 0.5062 0.1946; 0.1682 0.7448 0.2054; 0.9980 0.6654 0.4458; 0.1533 0.9128 0.4522; 0.9972 0.4947 0.6901; 0.1713 0.7540 0.6821; 0.0050 0.6649 0.9318; 0.1579 0.9282 0.9298; 0.3410 0.0055 0.2028; 0.5013 0.2494 0.2028; 0.3325 0.1787 0.4457; 0.5127 0.4142 0.4418; 0.3276 0.0020 0.6954; 0.5010 0.2416 0.6885; 0.3249 0.1724 0.9254; 0.5051 0.4205 0.9487; 0.3437 0.5062 0.2046; 0.5035 0.7535 0.2006; 0.3297 0.6713 0.4367; 0.5103 0.9187 0.4411; 0.3236 0.5056 0.6990; 0.5036 0.7451 0.7005; 0.3313 0.6700 0.9342; 0.4993 0.9198 0.9376; 0.6687 0.0020 0.2038; 0.8344 0.2429 0.1893; 0.6706 0.1669 0.4367; 0.8338 0.4115 0.4461; 0.6606 0.0042 0.6879; 0.8316 0.2473 0.6915; 0.6724 0.1685 0.9428; 0.8285 0.4124 0.9395; 0.6617 0.5048 0.1921; 0.8383 0.7529 0.2026; 0.6788 0.6584 0.4295; 0.8334 0.9162 0.4441; 0.6752 0.5026 0.6884; 0.8310 0.7434 0.6866; 0.6736 0.6585 0.9457; 0.8402 0.9193 0.9478"}}, "run_times": ["one phase's search with PET-MAD, and its r²SCAN+rVV10 relaxations in our DFT code, 2 runs (96 atoms): 115 to 207 s each on 8 vCPUs (AMD EPYC).", "r²SCAN+rVV10 relaxations and responses to fields and strains, for 1 phase, in our DFT code (96 atoms): 140 s on one H100.", "the phases relaxed again in r²SCAN, in our DFT code, with steps from PET-MAD (96 atoms): 53 s on 8 vCPUs (AMD EPYC).", "r²SCAN relaxations and responses to fields and strains, for 1 phase, in our DFT code (96 atoms): 92 s on one H100.", "the phases relaxed again in PBEsol, in our DFT code, with steps from PET-MAD (96 atoms): 44 s on 8 vCPUs (AMD EPYC).", "PBEsol relaxations and responses to fields and strains, for 1 phase, in our DFT code (96 atoms): 82 s on one H100.", "the phases relaxed again in LDA, in our DFT code, with steps from PET-MAD (96 atoms): 77 s on 8 vCPUs (Intel Xeon).", "LDA relaxations and responses to fields and strains, for 1 phase, in our DFT code (96 atoms): 70 s on one H100.", "HSE06 relaxations and responses to fields and strains, for 1 phase, in our DFT code (96 atoms): 244 s on one H100."]}